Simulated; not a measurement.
{"formula": "NiCrV4O12", "space_group": "P1", "property": "electric field gradients and quadrupole couplings", "method": {"name": "r²SCAN+U (U = 2.4 eV on Ni, 1 eV on Cr and 1 eV on V)", "program": "our DFT code", "known_error": "In our tests on 74 crystals, none a known magnet or with a U, 83 quadrupole couplings lay typically 10% from the measured ones, but small ones can be far off, and in four salts with nearly degenerate d orbitals Fe's Mössbauer splittings were mostly 1.6 to 3 times too large."}, "notes": ["The gradients are for atoms at rest. Vzz is the tensor's principal value of largest size. A coupling is the size of eQVzz/h, for the isotope's tabulated quadrupole moment Q (Stone, IAEA, INDC(NDS)-0833, 2021). A site's number counts its element's sites in the structure's order.", "The gradient at Ni is less sure than the known error says. In our repeats of gradients over 0.3 × 10²¹ V/m² that passed our other checks, our DFT code's and VASP's sizes differed by over a quarter at 17 of 48 sites of Ni and 12 of 44 of Ir, against 4% of all others.", "The gradients are those of the magnetic state, whose order, uneven filling of the orbitals or slight distortion can give a site a gradient or an asymmetry that the structure's symmetry forbids. Where it makes a site's atoms differ, the largest is given. An NQR line leaves out the hyperfine field of that order, which would split it.", "The remaining notes are on the crystal's structure and ground state.", "In our tests on oxides, the gap in r²SCAN with a U missed measured ones by 0.5 eV on average, and was about as often too wide as too narrow.", "r²SCAN+U can choose the wrong magnetic order, or give one to a crystal that really has none.", "With a U, an order of the d orbitals can distort a crystal far more than it really does."], "caution": "Some of these results are doubtful; see the notes after them.", "values": {"sites": {"Ni": {"Vzz_1e21_V_per_m2": -3.07, "asymmetry": 0.12, "isotope": "61Ni", "quadrupole_coupling_size_MHz": 12.0, "highest_NQR_line_MHz": 6.03}, "Cr": {"Vzz_1e21_V_per_m2": -4.57, "asymmetry": 0.16, "isotope": "53Cr", "quadrupole_coupling_size_MHz": 16.6, "highest_NQR_line_MHz": 8.33}, "V1": {"Vzz_1e21_V_per_m2": -4.09, "asymmetry": 0.05, "Vzz_axis": "at 26° to its shortest bond (to O)", "isotope": "51V", "quadrupole_coupling_size_MHz": 5.14, "highest_NQR_line_MHz": 1.1}, "V2": {"Vzz_1e21_V_per_m2": 5.18, "asymmetry": 0.83, "Vzz_axis": "at 68° to its shortest bond (to O)", "isotope": "51V", "quadrupole_coupling_size_MHz": 6.51, "highest_NQR_line_MHz": 1.29}, "V3": {"Vzz_1e21_V_per_m2": -4.21, "asymmetry": 0.55, "Vzz_axis": "towards a neighbouring O", "isotope": "51V", "quadrupole_coupling_size_MHz": 5.29, "highest_NQR_line_MHz": 1.1}, "V4": {"Vzz_1e21_V_per_m2": -3.85, "asymmetry": 0.62, "Vzz_axis": "at 17° to its shortest bond (to O)", "isotope": "51V", "quadrupole_coupling_size_MHz": 4.84, "highest_NQR_line_MHz": 0.995}, "O1": {"Vzz_1e21_V_per_m2": 3.58, "asymmetry": 0.42, "isotope": "17O", "quadrupole_coupling_size_MHz": 2.22, "highest_NQR_line_MHz": 0.644}, "O2": {"Vzz_1e21_V_per_m2": -4.47, "asymmetry": 0.23, "isotope": "17O", "quadrupole_coupling_size_MHz": 2.77, "highest_NQR_line_MHz": 0.822}, "O3": {"Vzz_1e21_V_per_m2": 3.95, "asymmetry": 0.17, "isotope": "17O", "quadrupole_coupling_size_MHz": 2.45, "highest_NQR_line_MHz": 0.73}, "O4": {"Vzz_1e21_V_per_m2": 3.7, "asymmetry": 0.7, "isotope": "17O", "quadrupole_coupling_size_MHz": 2.29, "highest_NQR_line_MHz": 0.638}, "O5": {"Vzz_1e21_V_per_m2": -4.64, "asymmetry": 0.22, "isotope": "17O", "quadrupole_coupling_size_MHz": 2.87, "highest_NQR_line_MHz": 0.853}, "O6": {"Vzz_1e21_V_per_m2": 3.73, "asymmetry": 0.66, "isotope": "17O", "quadrupole_coupling_size_MHz": 2.31, "highest_NQR_line_MHz": 0.646}, "O7": {"Vzz_1e21_V_per_m2": 3.4, "asymmetry": 0.72, "isotope": "17O", "quadrupole_coupling_size_MHz": 2.1, "highest_NQR_line_MHz": 0.583}, "O8": {"Vzz_1e21_V_per_m2": -4.17, "asymmetry": 0.29, "isotope": "17O", "quadrupole_coupling_size_MHz": 2.58, "highest_NQR_line_MHz": 0.762}, "O9": {"Vzz_1e21_V_per_m2": 3.99, "asymmetry": 0.13, "isotope": "17O", "quadrupole_coupling_size_MHz": 2.47, "highest_NQR_line_MHz": 0.738}, "O10": {"Vzz_1e21_V_per_m2": 3.95, "asymmetry": 0.33, "isotope": "17O", "quadrupole_coupling_size_MHz": 2.45, "highest_NQR_line_MHz": 0.719}, "O11": {"Vzz_1e21_V_per_m2": -5.21, "asymmetry": 0.23, "isotope": "17O", "quadrupole_coupling_size_MHz": 3.22, "highest_NQR_line_MHz": 0.957}, "O12": {"Vzz_1e21_V_per_m2": 2.86, "asymmetry": 0.81, "isotope": "17O", "quadrupole_coupling_size_MHz": 1.77, "highest_NQR_line_MHz": 0.484}}}, "structure": {"cell": {"a": 5.667, "b": 6.632, "c": 6.692, "alpha": 84.02, "beta": 75.55, "gamma": 74.14}, "sites": [["Ni", "1a", 0, 0, 0], ["Cr", "1a", 0.4976, 0.8359, 0.165], ["V", "1a", 0.4784, 0.3077, 0.2898], ["V", "1a", 0.4831, 0.7212, 0.6866], ["V", "1a", 0.9873, 0.525, 0.882], ["V", "1a", 0.988, 0.1203, 0.4724], ["O", "1a", 0.0108, 0.2945, 0.0114], ["O", "1a", 0.1169, 0.9468, 0.2807], ["O", "1a", 0.1765, 0.3004, 0.43], ["O", "1a", 0.2797, 0.5434, 0.737], ["O", "1a", 0.3833, 0.878, 0.9061], ["O", "1a", 0.4676, 0.5462, 0.1844], ["O", "1a", 0.5388, 0.8385, 0.4474], ["O", "1a", 0.5874, 0.1168, 0.1147], ["O", "1a", 0.6779, 0.2555, 0.4624], ["O", "1a", 0.7864, 0.5498, 0.7209], ["O", "1a", 0.8638, 0.734, 0.0478], ["O", "1a", 0.9924, 0.0021, 0.6994]], "relaxed_in": "r²SCAN+U (U = 2.4 eV on Ni, 1 eV on Cr and 1 eV on V)", "starting_structure": "a calculated one from the Alexandria database"}, "ground_state": {"method": "r²SCAN+U", "program": "our DFT code", "energy_above_hull_meV_per_atom": 53, "magnetic_order": "ferrimagnetic"}, "notes_on_the_results": {"notes": ["By Löwdin's projections, V1's d orbitals hold 3.20 electrons, and dxy + dx²−y² − (dxz + dyz)/2 − dz² is −0.17, with z along the axis of Vzz; V2's d orbitals hold 3.22 electrons, and dxy + dx²−y² − (dxz + dyz)/2 − dz² is +0.24, with z along the axis of Vzz; V3's d orbitals hold 3.22 electrons, and dxy + dx²−y² − (dxz + dyz)/2 − dz² is −0.20, with z along the axis of Vzz. These counts move charge from anions to cations, so they compare only between sites with like neighbours, and to about 0.03 electron. A positive imbalance makes Vzz more positive, but uneven p orbitals, which aren't counted, often outweigh it.", "Where the asymmetry is near 1, Vzz's sign and axis say little.", "The remaining notes are on the crystal's structure and ground state.", "The crystal's relaxation began in space group C2 with 18 atoms in the primitive cell, and didn't keep that symmetry.", "Against the structure on which the magnetic orders were first compared, the lowest one's relaxation strains the crystal by up to 1.2% and shifts atoms by up to 0.12 Å.", "The electrons with a U may settle in several states, and this is the lowest that a search found in this cell."]}, "run_times": {"this_property": ["Our DFT code, r²SCAN+U single point with electric field gradients (18 atoms, 384 k-points, spin-polarised): 2.7 min on 16 vCPUs (AMD EPYC).", "Our DFT code, r²SCAN+U single point (18 atoms, 384 k-points, spin-polarised): 3.3 min on 16 vCPUs (AMD EPYC).", "Together these used 96 vCPU-minutes."]}}